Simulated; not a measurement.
{"formula": "CuInV4S8", "space_group": "I-4m2", "property": "orbital make-up of the electronic states", "method": {"name": "r²SCAN, with Löwdin's projections of the states", "program": "our DFT code", "known_error": "In our tests on 61 crystals, our DFT code and VASP agreed within 0.05 eV on a centre and 1 point on a share nine times in ten, but another choice of orbitals often changes a share by 10 to 60% of itself, and typically moves a centre by 0.1 eV, or by 0.3 for an early metal's d and 0.7 for a metal's p."}, "notes": ["Our DFT code projects the states on free atoms' orbitals, made orthogonal by Löwdin's method, and our own script averages over energy, so counts and shares are approximate.", "A shell's centre is the mean energy of the middle 80% of its filled states, over all its element's atoms, and its marks are the means around their 10% and 90% points. Its count includes its share of the bonds, so a formally empty shell has one too.", "Energies are from the valence-band top, and states are counted down to −12 eV, or −17 for In 5s, In 5p, V 3d and S 3p. A shell may have gaps between its marks, so its centre is a mean and needn't be a level. Weight in a distant band can pull a mark far out, and the centre too.", "The shares of the highest filled and the lowest empty state are means over any states that are degenerate with them. Those within 0.3 eV can differ, since a flatter band nearby can outweigh that state.", "The rest of the states lies in shells that aren't named, such as most elements' outer s, or in no orbital, as between the atoms. Most metals' empty p shells aren't projected on, so their neighbours' counts and shares take in part of that weight.", "These states are calculated without spin–orbit coupling, which would split In 5p.", "The remaining notes are on the crystal's structure and ground state.", "r²SCAN can choose the wrong magnetic order, or give one to a crystal that really has none."], "caution": "The crystal's structure or ground state is in some doubt; see the notes after the results.", "structure": {"cell": {"a": 7.218, "c": 9.885}, "sites": [["Cu", "2a", 0, 0, 0], ["In", "2c", 0, 0.5, 0.25], ["V", "8i", 0.2622, 0, 0.3557], ["S", "8i", 0.2189, 0, 0.6123], ["S", "8i", 0.2668, 0, 0.1215]], "relaxed_in": "r²SCAN", "starting_structure": "a calculated one, made by putting other elements into a structure from the Materials Project or the Crystallography Open Database and relaxing it with the learned potential PET-OMat"}, "values": {"filled_shells": {"Cu 3d": {"electrons_per_atom": 9.7, "centre_eV": -2.15, "lower_mark_eV": -4.2, "upper_mark_eV": -1.0}, "In 5s": {"electrons_per_atom": 0.9, "centre_eV": -7.36, "lower_mark_eV": -13.6, "upper_mark_eV": -3.3}, "In 5p": {"electrons_per_atom": 1.5, "centre_eV": null, "lower_mark_eV": null, "upper_mark_eV": -1.8}, "V 3d": {"electrons_per_atom": 3.7, "centre_eV": -1.92, "lower_mark_eV": -5.5, "upper_mark_eV": -0.2}, "S 3p": {"electrons_per_atom": 4.7, "centre_eV": -3.57, "lower_mark_eV": -5.6, "upper_mark_eV": -1.6}}, "shares_within_0.3_eV_of_the_valence_band_top_percent": {"V 3d": 77, "S 3p": 16, "Cu 3d": 4, "In 5p": 1, "the rest": 3}, "shares_within_0.3_eV_of_the_conduction_band_bottom_percent": {"V 3d": 76, "S 3p": 19, "Cu 3d": 1, "In 5p": 1, "In 5s": 1, "the rest": 3}, "shares_of_the_highest_filled_state_percent": {"V 3d": 82, "S 3p": 15, "Cu 3d": 1, "the rest": 1}, "shares_of_the_lowest_empty_state_percent": {"V 3d": 72, "S 3p": 17, "In 5s": 3, "Cu 3d": 2, "In 5p": 2, "the rest": 5}}, "ground_state": {"method": "r²SCAN", "program": "our DFT code", "energy_above_hull_meV_per_atom": 0, "magnetic_order": "antiferromagnetic", "kind_of_order_is_decided_in_this_method": false}, "notes_on_the_results": {"notes": ["Part of In 5p lies far down, among the s bands, which pull its lower mark down to −13.5 eV, and can pull its centre too, which comes out at −6.86 eV, so neither is given as a value.", "The remaining notes are on the crystal's structure and ground state.", "The crystal's relaxation began in space group F-43m with 14 atoms in the primitive cell, and didn't keep that symmetry.", "The magnetic order is undecided, since the states that were compared may fill their orbitals differently.", "Against the structure on which the magnetic orders were first compared, the lowest one's relaxation strains the crystal by up to 1.9% and shifts atoms by up to 0.11 Å.", "Without a U, the gap in r²SCAN of a compound with moments on an open d shell can be several times too narrow."]}, "run_times": {"this_property": ["Our DFT code, r²SCAN single point with density of states (28 atoms, 48 k-points, 384-point k-mesh for the density of states, spin-polarised): 2.9 min on 16 vCPUs (AMD EPYC)."]}}